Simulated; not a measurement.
{"formula": "Nb8Co2RhSb4", "space_group": "I-42m", "property": "Bader charges", "method": {"name": "r²SCAN, with Bader's analysis of the density", "program": "our DFT code", "known_error": "In our tests on over 100 crystals, our DFT code's and VASP's mean charges of an element differed by 0.01 e in the median, and by about 0.3 e at most, in perchlorates, where our DFT code's match a calculation with all the electrons."}, "notes": ["A Bader charge is not an oxidation state: in a salt it's usually smaller, and in an alloy it also counts how the atoms share the space.", "Our own script averages the atoms' charges, and gives any maximum of the density on a bond between two like atoms of a non-metal or metalloid to those atoms.", "Electrons between the atoms, as in an electride, count as an atom's unless the density has a maximum there.", "The values leave out spin–orbit coupling.", "The remaining notes are on the crystal's structure and ground state.", "r²SCAN puts the magnetic metals Cr, Fe and Co too low in energy beside many of their compounds, so one that has been made can seem unstable, most of all where that element is among its competing phases.", "r²SCAN can give a metal moments that are too large, or that the real one lacks, and can choose the wrong order."], "structure": {"cell": {"a": 10.447, "c": 4.949}, "sites": [["Nb", "16j", 0.0815, 0.2957, 0.2411], ["Co", "4c", 0, 0.5, 0], ["Rh", "2a", 0, 0, 0], ["Sb", "8i", 0.1477, 0.1477, 0.722]], "relaxed_in": "r²SCAN", "starting_structure": "a calculated one, made by putting other elements into a structure from the Materials Project or the Crystallography Open Database and relaxing it with the learned potential PET-OMat"}, "values": {"mean_charges_e": {"Nb": 0.75, "Co": -1.0, "Rh": -0.66, "Sb": -0.83}, "mean_basin_volumes_Å3": {"Nb": 15.8, "Co": 13.7, "Rh": 20.5, "Sb": 24.0}}, "ground_state": {"method": "r²SCAN", "program": "our DFT code", "energy_above_hull_meV_per_atom": 76, "magnetic_order": "antiferromagnetic"}, "run_times": {"this_property": ["Our DFT code, r²SCAN single point with Bader charges (15 atoms, 320 k-points, spin-polarised): 3.0 min on 16 vCPUs (AMD EPYC)."]}}